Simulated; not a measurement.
{"material": "amorphous SiO₂/largely crystalline HfO₂ with an oxide layer of 50% Ba and 50% Po", "family": "dipole layers between amorphous silica and largely crystalline hafnia", "design": {"dopant": "Ba", "codopant": "Po", "share": 50}, "added_cations_1e14_per_cm2": {"Ba": 3.63, "Po": 3.63}, "method": "Learned potentials made this structure. NEP89 quenched the two films, and PET-MAD relaxed them, and then, with every mass set to 25 u, melted the middle of the stack at 5000 K, held it at 3200 K for 4.5 ps, cooled it to 1400 K in 9 ps and then to 100 K, and relaxed it. r²SCAN at 500 eV (PAW, Γ point, dipole correction) then relaxed it for up to 12 steps, towards 0.12 eV/Å. Atoms tagged 0 stayed where the potentials put them, and those tagged 2 moved as one body. The undoped stacks' and crystalline oxides' values were calculated beforehand in the DFT code, with the same PAW files. A threshold shift is the vacuum step of a blank, which is the same stack with a layer of HfO₂, less this stack's.", "check_against_measurements": "This method missed its check: for six elements, differences between mean shifts were 0.32 V off, where 0.25 was allowed and predicting no change gives 0.44. That supports a large change's direction, and not its size. The other quantities are unchecked. No measured shift was compared for Ba. No measured shift was compared for Po.", "limits": "There is no silicon channel, gate metal or fixed charge, and the layer was put at the interface by hand. The potentials have no explicit long-range electrostatics. PET-MAD's energies favour large dipoles more than r²SCAN's do, so it probably exaggerates differences between layers. The slab's free faces can set its gap. The melt's height is fixed by an assumed volume for each oxide, which the added thickness mostly repeats.", "note": "This is one small glass. Its step scatters from glass to glass by 0.6 to 1.2 V, depending on the layer, so only the mean of many is a prediction. A state's shares are as the DFT code divides it among the atoms, and another division would give other shares.", "zero_of_the_shifts": "The blank only adds HfO₂ to HfO₂, which should shift nothing, yet its vacuum step lies 0.26 ± 0.05 V from that of the stack with no layer, for an unknown cause. So the zero of these shifts is unsure by about that much, and those from the blank were mostly more negative than the measured ones.", "threshold_shift_of_all_cells_V": {"mean": -1.152, "standard_error": 0.073, "cells": 127, "mean_from_the_stack_with_no_layer": -0.888}, "r2SCAN": {"vacuum_step_hafnia_less_silica_eV": -0.816, "slab_gap_eV": 2.914, "highest_filled_state_shares": {"O": 0.92, "Si": 0.0, "Hf": 0.05, "Ba": 0.0, "Po": 0.03}, "lowest_empty_state_shares": {"O": 0.47, "Si": 0.03, "Hf": 0.02, "Ba": 0.0, "Po": 0.47}, "threshold_shift_V": -1.045, "largest_force_left_eV_per_angstrom": 0.316, "dopants": {"Ba": {"effective_coordination_number": 6.04, "oxygen_bond_angstrom": 2.697, "share_of_its_oxygens_on_Si": 0.43, "share_of_its_oxygens_on_Hf": 0.74}, "Po": {"effective_coordination_number": 4.1, "oxygen_bond_angstrom": 2.106, "share_of_its_oxygens_on_Si": 0.53, "share_of_its_oxygens_on_Hf": 0.41}}, "Si_O_Si_bridges": 38, "oxygens_on_one_Si": 20, "O_O_bonds": 0}, "structure_from_the_learned_potentials": {"cell_angstrom": [10.5, 10.5, 30.0], "elements": "O O O O Si O Si O O O O O Si O O Si Si Si O Si Si O O O Si O Si O O Si O O O Si O O O O O Si Si O O Si O O O O O Si Si O O O O O O Si Si O Si O O O Si Si O O Si O O Si O Hf Hf O O O O O O O O O O O O Hf O O Hf Hf O O O Hf Hf O O Hf O Hf Hf O Hf Hf Hf Hf O O Hf O Hf O O O O O O O O O O Hf O O O O Hf Hf Hf Hf O O O O Hf O Hf O O Hf O O Ba O O O O O O Po Po Ba O Ba Ba O O O O Po O Po", "tags": "01001111001000010100011011110001001000001110110010001011111100011010110121211222221112211222122211121112112111222212111121112122211212222221211111111111111111111111", "positions_angstrom": [[7.958, 3.794, 7.819], [5.963, 8.327, 10.237], [5.118, 6.359, 5.519], [9.864, 5.05, 6.268], [3.018, 9.4, 9.84], [0.796, 3.183, 10.009], [4.497, 4.201, 10.316], [6.651, 1.999, 11.964], [9.252, 0.925, 7.97], [0.346, 1.408, 5.837], [4.999, 1.995, 13.85], [6.62, 9.999, 7.833], [1.799, 3.466, 8.781], [5.679, 4.941, 7.608], [5.818, 0.955, 5.66], [0.335, 7.672, 12.292], [1.825, 1.175, 6.515], [4.867, 7.334, 11.04], [1.164, 7.209, 6.726], [4.845, 2.131, 6.211], [5.746, 4.946, 5.975], [6.027, 3.768, 9.846], [8.893, 3.084, 11.068], [1.703, 10.051, 6.52], [10.46, 3.565, 11.335], [9.014, 0.79, 12.438], [7.214, 4.152, 16.183], [2.913, 4.007, 17.407], [5.318, 7.782, 7.849], [0.31, 5.913, 7.3], [3.46, 8.271, 6.174], [0.18, 7.694, 10.646], [8.858, 8.914, 8.999], [5.643, 9.071, 8.782], [3.478, 8.151, 10.817], [2.117, 8.838, 8.599], [7.311, 4.863, 5.51], [4.976, 3.59, 5.459], [1.847, 2.175, 7.803], [2.095, 8.552, 7.001], [9.425, 7.49, 9.601], [5.365, 7.268, 12.609], [7.852, 0.718, 10.112], [9.296, 1.217, 6.341], [8.062, 4.89, 17.383], [3.297, 3.85, 9.289], [4.357, 10.012, 9.1], [9.771, 6.56, 8.325], [5.178, 4.091, 20.829], [6.4, 3.652, 8.292], [5.002, 7.804, 6.249], [8.697, 2.614, 5.765], [8.202, 6.68, 10.37], [8.28, 0.032, 5.791], [10.441, 0.178, 10.109], [7.727, 2.593, 16.05], [4.613, 5.81, 10.551], [9.059, 0.018, 9.272], [8.129, 1.674, 11.415], [1.441, 6.785, 13.094], [6.719, 10.214, 6.196], [3.318, 1.574, 5.937], [5.481, 2.404, 7.721], [10.259, 5.173, 11.542], [7.604, 1.359, 17.186], [8.514, 4.124, 6.322], [2.447, 0.038, 10.802], [6.064, 8.851, 5.571], [5.45, 2.927, 12.661], [5.722, 4.095, 16.838], [1.253, 4.799, 8.032], [8.364, 9.073, 16.544], [6.341, 2.405, 22.718], [6.335, 8.541, 19.528], [7.806, 2.402, 24.11], [0.283, 9.424, 18.996], [7.487, 10.031, 19.983], [1.088, 5.905, 22.721], [1.088, 9.409, 22.717], [1.091, 2.408, 22.727], [9.064, 9.418, 22.52], [3.852, 7.659, 24.476], [5.172, 7.047, 15.918], [0.69, 9.179, 12.817], [10.379, 7.628, 20.958], [6.658, 4.15, 24.54], [3.815, 9.419, 22.521], [9.598, 6.024, 16.758], [4.755, 8.88, 18.289], [3.85, 4.157, 24.487], [5.228, 7.653, 23.011], [7.81, 5.902, 24.109], [7.948, 7.455, 20.096], [1.413, 7.658, 24.529], [9.066, 2.406, 22.528], [5.222, 0.655, 23.01], [5.469, 5.886, 14.185], [7.251, 5.2, 14.96], [2.009, 0.276, 16.758], [10.472, 0.658, 23.012], [9.97, 0.771, 20.792], [3.98, 5.71, 20.338], [9.221, 2.66, 20.271], [6.663, 7.653, 24.536], [3.799, 2.232, 20.352], [5.554, 9.043, 16.459], [7.81, 9.406, 24.106], [1.409, 4.553, 18.629], [0.112, 2.97, 18.866], [7.342, 9.11, 15.276], [2.56, 5.905, 24.106], [6.338, 9.404, 22.721], [2.559, 2.406, 24.115], [9.098, 4.157, 24.484], [7.909, 4.301, 20.185], [1.406, 0.655, 24.539], [6.232, 0.558, 16.963], [10.312, 5.957, 18.694], [0.53, 4.598, 16.638], [2.638, 4.107, 20.233], [9.097, 0.654, 24.485], [6.035, 4.424, 12.878], [2.306, 1.129, 19.471], [9.282, 9.332, 20.406], [6.655, 0.655, 24.535], [4.37, 9.741, 15.097], [3.848, 0.658, 24.483], [1.41, 4.159, 24.541], [10.475, 7.658, 23.008], [6.304, 3.912, 18.968], [9.219, 5.955, 20.425], [10.474, 4.154, 23.015], [4.791, 0.654, 20.949], [9.065, 5.908, 22.524], [9.102, 7.659, 24.477], [3.818, 5.903, 22.524], [2.559, 9.41, 24.105], [3.815, 2.41, 22.529], [5.222, 4.151, 23.015], [10.334, 4.245, 20.956], [6.339, 5.901, 22.724], [3.965, 5.645, 17.002], [4.993, 7.556, 20.822], [5.272, 5.675, 18.746], [1.955, 8.841, 15.142], [2.213, 6.497, 15.983], [3.976, 4.919, 14.909], [9.264, 7.474, 12.802], [9.629, 8.08, 16.44], [4.975, 2.486, 18.811], [4.23, 3.252, 11.601], [8.401, 5.761, 12.18], [0.718, 0.786, 18.175], [4.094, 1.92, 16.21], [7.33, 8.454, 17.672], [2.808, 9.131, 20.137], [6.089, 10.113, 13.176], [8.774, 0.163, 16.946], [7.818, 2.174, 18.62], [2.775, 6.289, 18.781], [9.944, 5.777, 14.746], [0.707, 0.59, 11.933], [0.626, 2.906, 12.61], [1.382, 5.151, 14.656]]}, "structure_after_r2SCAN": {"cell_angstrom": [10.5, 10.5, 30.0], "elements": "O O O O Si O Si O O O O O Si O O Si Si Si O Si Si O O O Si O Si O O Si O O O Si O O O O O Si Si O O Si O O O O O Si Si O O O O O O Si Si O Si O O O Si Si O O Si O O Si O Hf Hf O O O O O O O O O O O O Hf O O Hf Hf O O O Hf Hf O O Hf O Hf Hf O Hf Hf Hf Hf O O Hf O Hf O O O O O O O O O O Hf O O O O Hf Hf Hf Hf O O O O Hf O Hf O O Hf O O Ba O O O O O O Po Po Ba O Ba Ba O O O O Po O Po", "tags": "01001111001000010100011011110001001000001110110010001011111100011010110121211222221112211222122211121112112111222212111121112122211212222221211111111111111111111111", "positions_angstrom": [[7.958, 3.794, 7.819], [5.932, 8.308, 10.233], [5.118, 6.359, 5.519], [9.864, 5.05, 6.268], [3.006, 9.423, 9.826], [0.767, 3.22, 10.003], [4.51, 4.174, 10.272], [6.638, 1.9, 12.092], [9.252, 0.925, 7.97], [0.346, 1.408, 5.837], [4.668, 1.862, 13.719], [6.62, 9.999, 7.833], [1.799, 3.466, 8.781], [5.679, 4.941, 7.608], [5.818, 0.955, 5.66], [0.361, 7.768, 12.181], [1.825, 1.175, 6.515], [4.822, 7.295, 10.967], [1.164, 7.209, 6.726], [4.845, 2.131, 6.211], [5.746, 4.946, 5.975], [6.048, 3.756, 9.846], [8.852, 2.982, 11.079], [1.703, 10.051, 6.52], [10.366, 3.579, 11.311], [9.116, 0.762, 12.477], [6.706, 4.046, 16.071], [2.284, 4.031, 17.011], [5.318, 7.782, 7.849], [0.31, 5.913, 7.3], [3.46, 8.271, 6.174], [0.229, 7.697, 10.556], [8.858, 8.914, 8.999], [5.643, 9.071, 8.782], [3.453, 8.161, 10.802], [2.117, 8.838, 8.599], [7.311, 4.863, 5.51], [4.976, 3.59, 5.459], [1.847, 2.175, 7.803], [2.095, 8.552, 7.001], [9.398, 7.479, 9.6], [5.242, 7.177, 12.549], [7.854, 0.642, 10.18], [9.296, 1.217, 6.341], [7.469, 4.619, 17.414], [3.304, 3.815, 9.264], [4.357, 10.012, 9.1], [9.771, 6.56, 8.325], [4.597, 3.984, 20.557], [6.4, 3.652, 8.292], [5.002, 7.804, 6.249], [8.697, 2.614, 5.765], [8.223, 6.734, 10.439], [8.28, 0.032, 5.791], [10.467, 0.201, 10.082], [7.189, 2.503, 15.825], [4.579, 5.789, 10.46], [9.065, 0.01, 9.282], [8.118, 1.584, 11.503], [1.308, 6.758, 13.02], [6.719, 10.214, 6.196], [3.318, 1.574, 5.937], [5.481, 2.404, 7.721], [10.114, 5.168, 11.542], [7.044, 1.245, 16.938], [8.514, 4.124, 6.322], [2.499, 0.086, 10.79], [6.064, 8.851, 5.571], [5.384, 2.84, 12.696], [5.149, 4.07, 16.487], [1.253, 4.799, 8.032], [7.718, 8.968, 16.254], [5.769, 2.308, 22.423], [5.745, 8.538, 19.31], [7.234, 2.305, 23.816], [-0.313, 9.338, 18.63], [6.971, 9.987, 19.699], [0.516, 5.808, 22.426], [0.517, 9.312, 22.423], [0.519, 2.311, 22.433], [8.492, 9.321, 22.225], [3.28, 7.562, 24.182], [4.732, 6.99, 15.781], [0.852, 9.239, 12.678], [9.803, 7.511, 20.648], [6.086, 4.053, 24.245], [3.243, 9.322, 22.227], [8.86, 5.856, 16.391], [4.141, 8.822, 18.058], [3.279, 4.06, 24.193], [4.656, 7.556, 22.716], [7.239, 5.805, 23.815], [7.322, 7.372, 19.832], [0.842, 7.56, 24.235], [8.495, 2.309, 22.234], [4.65, 0.558, 22.715], [5.172, 5.866, 14.121], [7.077, 5.353, 15.124], [1.215, 0.574, 16.344], [9.9, 0.561, 22.718], [9.459, 0.677, 20.499], [3.403, 5.612, 20.077], [8.672, 2.583, 20.018], [6.092, 7.556, 24.241], [3.248, 2.13, 20.05], [4.921, 9.027, 16.239], [7.239, 9.31, 23.812], [0.802, 4.56, 18.3], [-0.43, 2.923, 18.557], [6.69, 9.027, 14.989], [1.989, 5.808, 23.812], [5.766, 9.307, 22.426], [1.987, 2.309, 23.82], [8.526, 4.06, 24.189], [7.313, 4.151, 20.04], [0.835, 0.558, 24.244], [5.646, 0.49, 16.715], [9.636, 5.9, 18.342], [-0.115, 4.596, 16.302], [2.075, 4.008, 19.852], [8.526, 0.557, 24.19], [5.971, 4.274, 13.153], [1.768, 1.034, 19.138], [8.745, 9.24, 20.094], [6.083, 0.558, 24.241], [3.648, 9.682, 14.95], [3.277, 0.561, 24.189], [0.838, 4.062, 24.247], [9.904, 7.561, 22.713], [5.766, 3.834, 18.752], [8.61, 5.879, 20.129], [9.903, 4.057, 22.721], [4.24, 0.546, 20.625], [8.493, 5.811, 22.229], [8.531, 7.562, 24.182], [3.246, 5.806, 22.229], [1.988, 9.313, 23.81], [3.244, 2.313, 22.234], [4.651, 4.054, 22.72], [9.776, 4.185, 20.642], [5.767, 5.804, 22.43], [3.432, 5.64, 16.782], [4.409, 7.468, 20.541], [4.701, 5.56, 18.498], [1.126, 8.844, 15.244], [1.717, 6.485, 15.837], [3.508, 5.019, 14.583], [9.292, 7.738, 12.714], [8.937, 7.908, 16.097], [4.417, 2.436, 18.498], [4.264, 3.253, 11.564], [8.43, 5.966, 12.36], [0.088, 0.817, 17.952], [3.484, 1.888, 15.985], [6.723, 8.414, 17.432], [2.173, 9.024, 19.878], [5.295, 10.038, 12.903], [8.188, 0.047, 16.628], [7.292, 2.019, 18.378], [2.197, 6.257, 18.55], [9.524, 5.674, 14.292], [0.72, 0.659, 11.891], [0.606, 2.946, 12.571], [1.06, 5.121, 14.462]]}, "run_times": ["melt and quench of 2 cells with the learned potential PET-MAD, 64 runs (164 atoms): 2,503 to 6,316 s each on 4 vCPUs (AMD EPYC, Intel Xeon).", "r²SCAN relaxation, 127 runs (164 atoms): 469 to 2,619 s each on 16 vCPUs (AMD EPYC, Intel Xeon).", "HSE06 single point, 4 runs (164 atoms): 750 to 1,124 s each on 16 vCPUs (AMD EPYC, Intel Xeon)."]}